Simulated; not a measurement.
{"formula": "ZrInBi2", "space_group": "P4/mmm", "property": "relaxed structure and formation energy", "method": {"name": "r²SCAN+rVV10", "program": "dft"}, "notes": ["A learned potential took the relaxation's first steps, and DFT finished it. No distortion of lower symmetry was looked for, except any that an order of spins or orbitals brings, so the crystal may be unstable against one.", "The values with spin–orbit coupling rest on a further run, with no atom moved. All the others leave it out. In our tests on four compounds of Pb, formation energies lay 0.12 eV per atom below measured enthalpies on average without the coupling, and 0.03 below with it.", "The hull is built from a list of measured and predicted phases of these elements, in the same method. Most of those were relaxed by a learned potential and then loosely by DFT, which in a few left the potential's cell as it was.", "In our tests the cohesive energies of 22 transition metals missed by 0.4 eV per atom on average, and a compound carries its elements' errors in proportion.", "Without spin–orbit coupling, which lowers free atoms of Tl, Pb, Bi and Po, the cohesive energy is too high.", "The states at the Fermi level are averaged over about 0.1 eV.", "Our list of phases has no other structure of this formula, so none was compared."], "structure": {"cell": {"a": 3.997, "c": 6.525}, "sites": [["Zr", "1a", 0, 0, 0], ["In", "1b", 0, 0, 0.5], ["Bi", "2h", 0.5, 0.5, 0.2346]], "relaxed_in": "r²SCAN+rVV10", "before_relaxation": {"source": "a calculated one from the Alexandria database", "space_group": "P4/mmm", "cell": {"a": 4.029, "c": 6.662}, "sites": [["Zr", "1a", 0, 0, 0], ["In", "1b", 0, 0, 0.5], ["Bi", "2h", 0.5, 0.5, 0.2325]]}}, "values": {"formation_energy_eV_per_atom": -0.216, "energy_above_hull_meV_per_atom": 97, "cohesive_energy_eV_per_atom": 3.65, "band_gap_eV": 0.0, "states_at_fermi_level_per_eV_per_atom": 0.43, "unenhanced_sommerfeld_coefficient_mJ_per_K2_per_mol_of_atoms": 1.01, "density_g_per_cm3": 9.94, "volume_Å3_per_atom": 26.07, "magnetic_order": "none", "formation_energy_with_spin_orbit_eV_per_atom": -0.186, "band_gap_with_spin_orbit_eV": 0.0, "states_at_fermi_level_with_spin_orbit_per_eV_per_atom": 0.43, "dimensions_of_bonding": 3, "is_polar": false, "nearest_neighbours_Å": {"Bi–Bi": 3.06, "Zr–Bi": 3.21, "Zr–In": 3.26}, "neighbours": {"Zr": "8 Bi at 3.21 Å and 2 In at 3.26 Å", "In": "2 Zr at 3.26 Å and 8 Bi at 3.31 Å", "Bi": "2 Bi at 3.06 and 3.46 Å, 4 Zr at 3.21 Å and 4 In at 3.31 Å"}, "shortest_distances_of_other_pairs_Å": {"Zr–Zr": 4.0, "In–In": 4.0}, "lowest_mixture_of_other_formulas": [{"formula": "ZrBi2", "space_group": "Pnnm", "share_of_atoms": 0.5, "formation_energy_eV_per_atom": -0.387, "structure_is_from": "the Materials Project"}, {"formula": "ZrIn3", "space_group": "I4/mmm", "share_of_atoms": 0.333, "formation_energy_eV_per_atom": -0.357, "structure_is_from": "the Materials Project"}, {"formula": "Bi", "share_of_atoms": 0.167}], "energy_above_that_mixture_meV_per_atom": 97}, "notes_on_the_results": {"notes": ["The formation energy is relative to ω-Zr (lower in r²SCAN+rVV10 than its usual form), fcc In and rhombohedral Bi.", "No lower state came from starting with parallel or opposed spins."], "on_the_method": {"known_error": "On compounds with a large volume per atom in our tests, it missed measured formation enthalpies by 0.06 eV per atom and volumes by 1.7% on average. Its competing phases and elements may have used any of our builds. Put on one zero, their energies agreed within 0.13 meV per atom in nine of ten, but about one magnetic run in fifty ended in another state."}}, "run_times": {"relaxation_and_ground_state": ["The learned potential PET-MAD, first guess at the structure, which DFT may not use (4 atoms): 12 s on 4 vCPUs (Intel Xeon).", "r²SCAN+rVV10 single point, 11 runs: from 6 s (4 atoms, 294 k-points, light settings) to 14 s (8 atoms, 192 k-points, spin-polarised, light settings) on 4 vCPUs (AMD EPYC), summing to 94 s.", "r²SCAN+rVV10 relaxation (4 atoms, 384 k-points, 7 steps): 14 s on 4 vCPUs (AMD EPYC).", "r²SCAN+rVV10 relaxation (4 atoms, 2,016 k-points, 6 steps): 15 s on 16 vCPUs (AMD EPYC).", "r²SCAN+rVV10 single point with band energies (4 atoms, 392 k-points, bands at 205 k-points): 12 s on 4 vCPUs (AMD EPYC).", "r²SCAN+rVV10 single point with density of states (4 atoms, 2,025 k-points): 10 s on 16 vCPUs (AMD EPYC).", "r²SCAN+rVV10+SOC single point with density of states (4 atoms, 2,025 k-points): 18 s on 16 vCPUs (AMD EPYC).", "Together these used 20 vCPU-minutes."]}}